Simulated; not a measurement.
{"formula": "Ba3Fe2O5Br2", "space_group": "I2_13", "property": "Bader charges", "method": {"name": "r²SCAN+U (U = 2.5 eV on Fe), with Bader's analysis of the density", "program": "our DFT code", "known_error": "In our tests on over 100 crystals, our DFT code's and VASP's mean charges of an element differed by 0.01 e in the median, and by about 0.3 e at most, in perchlorates, where our DFT code's match a calculation with all the electrons."}, "notes": ["A Bader charge is not an oxidation state: in a salt it's usually smaller, and in an alloy it also counts how the atoms share the space.", "Our own script averages the atoms' charges, and gives any maximum of the density on a bond between two like atoms of a non-metal or metalloid to those atoms.", "The remaining notes are on the crystal's structure and ground state.", "In our tests on oxides, the gap in r²SCAN with a U missed measured ones by 0.5 eV on average, and was about as often too wide as too narrow.", "r²SCAN+U can choose the wrong magnetic order, or give one to a crystal that really has none."], "values": {"mean_charges_e": {"Ba": 1.58, "Fe": 1.75, "O": -1.34, "Br": -0.79}, "mean_basin_volumes_Å3": {"Ba": 25.9, "Fe": 10.1, "O": 17.0, "Br": 37.0}}, "structure": {"cell": {"a": 10.095}, "sites": [["Ba", "12b", 0.4039, 0, 0.25], ["Fe", "8a", 0.095, 0.095, 0.095], ["O", "8a", 0.4896, 0.4896, 0.4896], ["O", "12b", 0.1367, 0, 0.25], ["Br", "8a", 0.3087, 0.3087, 0.3087]], "relaxed_in": "r²SCAN+U (U = 2.5 eV on Fe)", "starting_structure": "a measured one from the Crystallography Open Database"}, "ground_state": {"method": "r²SCAN+U", "program": "our DFT code", "energy_above_hull_meV_per_atom": 0, "magnetic_order": "antiferromagnetic"}, "run_times": {"this_property": ["Our DFT code, r²SCAN+U single point with Bader charges (48 atoms, 54 k-points, spin-polarised): 2.5 min on 16 vCPUs (AMD EPYC)."]}}